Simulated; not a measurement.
{"formula": "CuSe2", "space_group": "Pnnm", "property": "optical response and colour of a metal", "method": {"name": "r²SCAN", "program": "dft", "known_error": "In our tests on 21 metals, its reflectance near 633 nm missed the measured one by 4 percentage points in the median, but by 19 to 28 in copper, TiN and AuAl₂, and in an earlier test by 38 in VN."}, "notes": ["The spectrum is that of independent particles, without local fields or spin–orbit coupling. The free electrons' damping isn't calculated, but taken as 0.1 eV. The transitions between bands are smeared by 0.1 eV, and their lifetimes, which would smooth peaks and dips, are left out.", "A reflectance is a flat surface's at normal incidence, and the colour is that of its mirror reflection in daylight. They and ε are means over polarisations. The film is free-standing and has that mean ε, and the sunlight is AM1.5G. The sphere is far smaller than the wavelength, and a value for a range is a mean over photon energy. The dip is the lowest clear local minimum from 390 to 750 nm, and its place is only rough.", "r²SCAN puts the filled d bands of Cu too high, so any transitions from them begin too low, in a true metal by some tenths of an eV.", "The lowest plasmon is taken as the first energy at which ε₁ rises through zero with an ε₂ under 2, or under 5 if that zero is sharp. The strongest peak of energy loss can lie far higher. Over 8 eV ε₁ often grazes zero, so the plasmon can be many eV wide, and another zero could have counted. Its energy hasn't been tested against measurement."], "structure": {"cell": {"a": 5.034, "b": 6.17, "c": 3.778}, "sites": [["Cu", "2a", 0, 0, 0], ["Se", "4g", 0.1851, 0.3854, 0]], "relaxed_in": "r²SCAN", "starting_structure": "a measured one from the Crystallography Open Database"}, "values": {"unscreened_plasma_energy_of_free_electrons_eV": 4.71, "least_unscreened_plasma_energy_over_polarisations_eV": 4.24, "polarisation_of_plasmon_and_onset": "along a", "lowest_plasmon_eV": 19.46, "interband_onset_eV": null, "reflectance_percent": {"450 nm": 40, "550 nm": 31, "633 nm": 28, "650 nm": 27}, "permittivity_at_633_nm": {"ε1": 4.1, "ε2": 6.0}, "dip_in_reflectance": {"wavelength_nm": 660, "reflectance_percent": 27}, "interband_ε2": {"0.5 eV": 14, "0.75 eV": 18, "1 eV": 11, "1.25 eV": 6.5, "1.5 eV": 4.7, "2 eV": 6.0, "3 eV": 9.0, "5 eV": 6.8}, "colour_CIELAB": {"L*": 62, "a*": 0, "b*": -11, "C*": 11}, "sunlight_absorbed_by_an_opaque_piece_percent": 52, "daylight_through_a_10_nm_film_percent": 49, "width_of_hyperbolic_range_eV": 0.0, "absorption_of_a_small_sphere_in_water_um2_per_um3": {"400 to 700 nm": 19, "700 to 1350 nm": 16}, "mean_interband_ε2_from_800_to_2500_nm": 11}, "measured": ["Measured on CuSe2 (phase not stated): plasma energy 5.4 eV (approximate, free-carrier part with interband transitions removed, reflectivity Drude-oscillator fit)."], "ground_state": {"method": "r²SCAN", "program": "dft", "energy_above_hull_meV_per_atom": 0, "magnetic_order": "none"}, "notes_on_the_results": {"notes": ["The free electrons' plasma energy is 4.71 eV (5.2 along a, 4.2 along b and 4.7 along c). The plasmon is given for light polarised along a, where the crystal conducts best. That polarisation's ε₁ first rises through zero at 1.55 eV, but with an ε₂ of 5.6 that is too damped to count as a plasmon. The lowest zero that is sharp, or has little loss, is the plasmon at 19.46 eV.", "Up to 8 eV, the mean ε₂ of the transitions between bands has local peaks of 18 at 0.7 eV, 12 at 2.7 eV and 9.1 at 6.4 eV. For light polarised along a, the ε₂ of the transitions between bands is already over 1 at 0.3 eV, the lowest energy that is looked at, so no onset is given. A clear window, in which it stays under 1 just above the plasmon, is looked for only where the plasmon lies under 5 eV.", "At 633 nm, depending on the polarisation, it reflects 29% along a, 31% along b and 23% along c, a contrast of 7 points by the unrounded values.", "Between 0.5 and 5 eV, a small sphere of it in water absorbs with its most prominent peak at 3.29 eV, where its cross-section for each volume is 38 μm² per μm³ and ε is −1.8 + 7.1i for the polarisation that absorbs most. The sphere's plasmon needs ε₁ near −3.5 and a small ε₂.", "From 6.46 eV to 8 eV, the highest that is looked at, ε₁ is negative for one polarisation and positive for another, and that is the widest of several such stretches. But to count as hyperbolic it has to be larger in size than ε₂ in both, and no such range is 0.05 eV wide. Within that stretch it comes nearest at 7.99 eV, where ε is −2.9 + 6.2i along a, −1.5 + 6.3i along b and 2.5 + 5.3i along c."]}, "run_times": {"this_property": ["r²SCAN single point with independent-particle optics (6 atoms, 480 k-points, 35 empty bands): 12 min on 4 vCPUs (AMD EPYC)."]}}